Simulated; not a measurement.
{"formula": "CsYbP2O7", "space_group": "P2_1/c", "property": "refractive index and optical absorption", "method": {"name": "r²SCAN by independent particles, moved to HSE06's gap, without excitons, local fields, phonons or spin–orbit coupling", "program": "dft", "known_error": "We have no test on compounds of ytterbium, and in our tests on 54 other crystals with direct gaps over 1.2 eV, it missed the refractive index measured below the gap by 3% on average."}, "notes": ["Spin–orbit coupling, which is left out, splits a partly filled f shell, and may change the gap and this spectrum markedly.", "The onsets share the error of HSE06's gap. We have no test on such magnets, and in our tests on 44 magnetic insulators of 3d metals HSE06 missed the measured gap by 0.7 eV on average.", "Coordinates of k are in the reciprocal axes of the conventional cell.", "The remaining notes are on the crystal's structure and ground state.", "r²SCAN binds trivalent Yb too weakly, by about 0.6 eV for each Yb atom beyond its usual error, and divalent YbCl₂ by 0.4, in our tests against measurement. It also puts Yb's filled 4f levels too high, which narrows the gap of a compound of divalent Yb or closes it.", "Beside the open 4f shell of trivalent Ce, Eu or Yb, the gap in r²SCAN usually opens at the 4f levels, and was 4 to 8 times too narrow in our tests on five oxides.", "With spin–orbit coupling a gap in r²SCAN is usually too narrow, so it needn't be nearer the real one than the gap without.", "r²SCAN can choose the wrong magnetic order, or give one to a crystal that really has none."], "caution": "Some of these results are doubtful; see the notes after them.", "structure": {"cell": {"a": 7.88, "b": 10.805, "c": 8.756, "beta": 104.29}, "sites": [["Cs", "4e", 0.1976, 0.1908, 0.0512], ["Yb", "4e", 0.2369, 0.5997, 0.2545], ["P", "4e", 0.1314, 0.5961, 0.8235], ["P", "4e", 0.4276, 0.6298, 0.6835], ["O", "4e", -0.0021, 0.4974, 0.2704], ["O", "4e", 0.0863, 0.7267, 0.7607], ["O", "4e", 0.1519, 0.5864, 0.9986], ["O", "4e", 0.3193, 0.5597, 0.7933], ["O", "4e", 0.3295, 0.6046, 0.5148], ["O", "4e", 0.3917, 0.0717, 0.7712], ["O", "4e", 0.4378, 0.734, 0.2281]], "relaxed_in": "r²SCAN", "starting_structure": "a measured one from the Crystallography Open Database"}, "values": {"refractive_index_at_long_wavelengths": 1.53, "electronic_permittivity": 2.34, "refractive_index_at_589_nm": 1.54, "refractive_index_at_589_nm_by_polarisation": {"at 26° from a": 1.53, "along b": 1.54, "at 40° from c": 1.54}, "birefringence_at_long_wavelengths": 0.015, "birefringence_at_589_nm": 0.015, "abbe_number": 92, "onset_of_direct_absorption_at_1_per_μm_eV": 4.95, "onset_above_band_gap_eV": 0.01, "onset_of_direct_absorption_at_10_per_μm_eV": 11.2, "direct_absorption_at_589_nm_per_μm": 0, "efficiency_of_an_ideal_solar_cell_0.5_μm_thick_by_direct_absorption_percent": 0.0}, "ground_state": {"method": "r²SCAN", "program": "dft", "energy_above_hull_meV_per_atom": 0, "magnetic_order": "ferromagnetic", "kind_of_order_is_decided_in_this_method": false}, "notes_on_the_results": {"notes": ["The shift to HSE06's gap, of 3.94 eV, is probably set by d or f levels. It would then be false for the other transitions, and this spectrum far from the real one.", "Every transition is moved up by 3.94 eV, which makes the least direct gap 4.95 eV, as in HSE06. That is also its band gap.", "The transition across r²SCAN's least direct gap, at a point near k = (0.27, 0, −0.12), is forbidden or nearly so: its Kane energy 2|p|²/m is under 0.01 eV. No transition at that point up to 3.0 eV higher has a mean Kane energy of 1 eV.", "The polarisations' onsets lie close together: their spread, from where one reaches 1 per μm to where all do, is 0.03 eV.", "Up to 12 eV, the mean ε₂, smoothed by 0.1 eV, has a peak of 0.24 at 6.6 eV.", "The shift exceeds the gap that it corrects, so the strength of the absorption near the edge is uncertain. Where that absorption is strong, the index is uncertain too, even at long wavelengths. In a magnet one shift for all transitions is crude, and those within an ion's own shell, which colour many such crystals, are missing. r²SCAN misplaces the f levels of Yb, so the transitions from or to them are unreliable.", "The remaining notes are on the crystal's structure and ground state.", "The magnetic order is undecided, since the lowest states are too close to rank with confidence.", "The ground state's band edges weren't searched for again with spin–orbit coupling, so its gap with that may be too wide."]}, "run_times": {"this_property": ["HSE06 single point with band energies (44 atoms, 12 k-points, bands at 7 k-points, spin-polarised): 66 min on 32 vCPUs (AMD EPYC).", "r²SCAN single point with independent-particle optics, with its SCF unconverged, 4 runs (44 atoms, 60 k-points, spin-polarised): from 8.3 min to 15 min (both of those: 166 empty bands) on 16 vCPUs (AMD EPYC), summing to 46 min.", "r²SCAN single point with independent-particle optics, 2 runs (44 atoms, 60 k-points, spin-polarised): 8.2 min (1 k-point for the optics, 78 empty bands) and 19 min (166 empty bands, k·p interpolation between the k-points) on 32 vCPUs (AMD EPYC).", "Together these used 62 vCPU-hours."]}}